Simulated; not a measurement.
{"formula": "Ca6Ag2Al", "space_group": "Fmmm", "property": "electric field gradients and quadrupole couplings", "method": {"name": "r²SCAN", "program": "dft", "known_error": "In our tests on 74 crystals, 83 quadrupole couplings of various elements lay typically 10% from the measured ones, and within 25% four times in five, though small ones can be far off."}, "notes": ["The gradients are for atoms at rest. Vzz is the tensor's principal value of largest size. A coupling is the size of eQVzz/h, for the isotope's tabulated quadrupole moment Q (Stone, IAEA, INDC(NDS)-0833, 2021). A site's number counts its element's sites in the structure's order."], "caution": "Some of these results are doubtful; see the notes after them.", "structure": {"cell": {"a": 5.275, "b": 13.372, "c": 15.845}, "sites": [["Ca", "8h", 0, 0.3616, 0], ["Ca", "16m", 0, 0.1331, 0.169], ["Ag", "8i", 0, 0, 0.3424], ["Al", "4a", 0, 0, 0]], "relaxed_in": "r²SCAN", "starting_structure": "a calculated one from the Alexandria database"}, "values": {"sites": {"Ca1": {"Vzz_1e21_V_per_m2": -0.5, "asymmetry": 0.68, "isotope": "43Ca", "quadrupole_coupling_size_MHz": 0.495, "highest_NQR_line_MHz": 0.101}, "Ca2": {"Vzz_1e21_V_per_m2": -0.57, "asymmetry": 0.59, "isotope": "43Ca", "quadrupole_coupling_size_MHz": 0.559, "highest_NQR_line_MHz": 0.115}, "Ag": {"Vzz_1e21_V_per_m2": -0.11, "asymmetry": 0.79}, "Al": {"Vzz_1e21_V_per_m2": -0.25, "asymmetry": 0.05, "Vzz_axis": "along c", "isotope": "27Al", "quadrupole_coupling_size_MHz": 0.879, "highest_NQR_line_MHz": 0.264}}}, "ground_state": {"method": "r²SCAN", "program": "dft", "energy_above_hull_meV_per_atom": 40, "magnetic_order": "none"}, "notes_on_the_results": {"notes": ["At Al, a coarser mesh of k-points changes the gradient by 7%.", "By Löwdin's projections, Al's p orbital along the axis of Vzz holds 0.98 electrons, and the two across it 0.98 each on average. These counts move charge from anions to cations, so they compare only between sites with like neighbours, and to about 0.03 electron. In our tests an imbalance of under 0.2 electron followed the gradient poorly.", "At Ca1, Ca2 and Ag, a coarser mesh of k-points may change the gradient by up to a quarter, or by 0.04 × 10²¹ V/m² where it is small."]}, "run_times": {"this_property": ["r²SCAN single point with electric field gradients, 2 runs (9 atoms): 20 s (648 k-points) and 31 s (1,536 k-points) on 16 vCPUs (Intel Xeon).", "r²SCAN single point (9 atoms, 320 k-points): 40 s on 4 vCPUs (Intel Xeon).", "Together these used 16 vCPU-minutes."]}}